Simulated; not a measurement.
{"formula": "FeNi5", "space_group": "C2/m", "property": "magnetic moments under pressure", "method": {"name": "r²SCAN, from cells of slightly less and more volume with the shape and atoms relaxed, at 0 K", "program": "dft", "known_error": "In our tests of r²SCAN on three strongly magnetic metals, the net moment's fall with pressure was within 12% of the measured one in two of them, but three times too small in YFe₂, and in 29 crystals whose d ln m/d ln V was 1 or more, another meta-GGA found no magnetic order in half, and typically differed by a factor of two in the rest."}, "notes": ["The remaining notes are on the crystal's structure and ground state.", "r²SCAN puts the magnetic metals Cr, Fe and Co too low in energy beside many of their compounds, so one that has been made can seem unstable, most of all where that element is among its competing phases.", "r²SCAN can give a metal moments that are too large, or that the real one lacks, and can choose the wrong order."], "caution": "The crystal's structure or ground state is in some doubt; see the notes after the results.", "structure": {"cell": {"a": 10.756, "b": 2.478, "c": 4.963, "beta": 103.4}, "sites": [["Fe", "2a", 0, 0, 0], ["Ni", "2c", 0, 0, 0.5], ["Ni", "4i", 0.3318, 0, 0.1668], ["Ni", "4i", 0.3347, 0, 0.6646]], "relaxed_in": "r²SCAN", "starting_structure": "a calculated one from the Alexandria database"}, "values": {"log_moment_slope_with_log_volume": 0.63, "hydrostatic_bulk_modulus_GPa": 211}, "ground_state": {"method": "r²SCAN", "program": "dft", "energy_above_hull_meV_per_atom": 41, "magnetic_order": "ferromagnetic"}, "notes_on_the_results": {"notes": ["With 2% less and more volume (steps of 0.02 in ln V), and the shape and atoms relaxed, in the same magnetic order, the pressure changes by +4.41 and −4.01 GPa, which is a bulk modulus of 211 GPa. Each 1% of volume changes a by 0.31%, b by 0.36% and c by 0.34%, and the angles too.", "The integral of the spin density's size, which is 1.27 μB per atom, changes by −1.28% when squeezed and by +1.23% when stretched, so d ln m/d ln V is 0.63. The net moment changes by −0.070 and +0.066 μB per formula unit.", "The remaining notes are on the crystal's structure and ground state.", "Another structure of this formula, one from Alexandria in space group Cmmm, lies 38 meV per atom below the crystal."]}, "run_times": {"this_property": ["r²SCAN relaxation in a fixed cell, 9 runs (6 atoms, 1,440 k-points, spin-polarised): from 31 s (2 steps) to 42 s (3 steps) on 16 vCPUs (AMD EPYC), summing to 5.5 min."]}}